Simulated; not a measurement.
{"formula": "Na6Pb3P4S16", "space_group": "R3m", "property": "phonon spectrum", "method": {"name": "harmonic phonons by finite displacements in r²SCAN", "program": "The DFT code for the forces and phonopy 4.13 for the interpolation, with our own scripts for the force constants and sums", "known_error": "In our tests of r²SCAN on insulators without moments, the highest optical frequency at Γ, without any longitudinal shift, was typically 1.3% from the measured one (91 crystals) and the entropy at 298 K 1.2% (62), with nine in ten within about 6 and 4%, but one soft polar mode was 30% too low."}, "notes": ["The force constants are from frozen waves at 4 distinct wavevectors, on a superlattice that is at least 12 Å across.", "The LO–TO splitting is from Born charges and ε∞ found by perturbation theory with r²SCAN.", "The optical frequencies at Γ are without the shift of the longitudinal modes.", "The sums over the modes are given whether or not the crystal survives to each temperature, and leave out anharmonicity and thermal expansion.", "An instability between the calculated wavevectors could be missed, as could a weak one to a uniform strain.", "The Debye temperature is that of a Debye spectrum with the same mean frequency, and can lie far from the usual one, which rests on the sound waves.", "The dispersion's lines are in the reciprocal axes of the conventional cell, and run from Γ up to the wave that doubles the primitive cell. A point with * is interpolated, which is least sure for the lowest branches, and can make a real mode imaginary. At ζ = 0 the longitudinal modes have their shift for that direction.", "Wavevectors q are in the reciprocal axes of the conventional cell. After ≡ comes the shortest equivalent one.", "The vibrations are calculated without spin–orbit coupling, which can shift them with such heavy atoms.", "The remaining notes are on the crystal's structure and ground state.", "The gap in r²SCAN is typically 20 to 30% too narrow, by our tests.", "With spin–orbit coupling a gap in r²SCAN is usually too narrow, so it needn't be nearer the real one than the gap without."], "structure": {"cell": {"a": 19.495, "c": 6.202}, "sites": [["Na", "18c", 0.0207, 0.2365, 0], ["Pb", "9b", 0.2448, 0.7552, 0.1314], ["P", "3a", 0, 0, 0.7834], ["P", "9b", 0.1581, 0.8419, 0.4397], ["S", "3a", 0, 0, 0.4536], ["S", "9b", 0.0991, 0.9009, 0.3648], ["S", "9b", 0.169, 0.831, 0.7642], ["S", "9b", 0.2755, 0.7245, 0.5563], ["S", "18c", 0.0973, 0.3661, 0.3007]], "relaxed_in": "r²SCAN", "starting_structure": "a measured one from the Crystallography Open Database"}, "values": {"has_imaginary_modes": false, "highest_frequency_cm-1": 569, "optical_frequencies_at_gamma_cm-1": [30, 44, 44, 48, 48, 50, 50, 57, 59, 67, 68, 68, 69, 69, 83, 88, 89, 89, 91, 95, 95, 103, 104, 104, 104, 109, 116, 116, 123, 124, 127, 127, 131, 139, 139, 139, 139, 154, 160, 160, 166, 166, 169, 177, 177, 181, 181, 190, 208, 208, 211, 224, 224, 231, 231, 236, 270, 270, 272, 272, 273, 276, 277, 277, 281, 284, 287, 287, 407, 412, 412, 412, 522, 522, 524, 524, 528, 535, 538, 538, 541, 551, 558, 558], "highest_longitudinal_frequency_at_gamma_cm-1": 568, "frequencies_at_zone_boundary_cm-1": {"q = (0, 1/2, 1) ≡ (1/2, 1/2, 0)": [26, 28, 31, 33, 38, 40, 44, 46, 48, 50, 55, 60, 65, 68, 69, 74, 75, 79, 89, 91, 92, 94, 99, 100, 102, 105, 105, 110, 112, 113, 115, 119, 122, 129, 130, 132, 138, 139, 143, 149, 154, 155, 160, 164, 164, 171, 172, 178, 186, 190, 191, 209, 210, 215, 218, 223, 230, 233, 235, 270, 270, 272, 274, 276, 277, 279, 281, 284, 286, 286, 289, 407, 412, 412, 412, 523, 524, 527, 533, 533, 534, 535, 537, 540, 555, 560, 568], "q = (1/2, 0, 1/2)": [27, 33, 36, 38, 39, 46, 48, 50, 51, 52, 53, 62, 73, 74, 75, 77, 78, 79, 83, 84, 90, 91, 99, 99, 101, 102, 109, 112, 114, 117, 120, 122, 123, 125, 127, 132, 132, 137, 143, 150, 154, 158, 164, 168, 173, 174, 175, 176, 188, 191, 192, 207, 208, 215, 220, 224, 227, 230, 233, 269, 270, 273, 274, 274, 276, 278, 278, 281, 284, 284, 286, 406, 411, 411, 412, 519, 519, 528, 533, 537, 538, 541, 546, 546, 558, 559, 568], "q = (0, 0, 3/2) ≡ (0, 1, 1/2)": [31, 37, 38, 38, 42, 44, 44, 46, 46, 51, 51, 66, 68, 73, 73, 77, 77, 81, 87, 88, 90, 90, 100, 100, 104, 106, 110, 110, 114, 114, 119, 123, 123, 124, 132, 132, 132, 138, 145, 145, 158, 160, 160, 169, 173, 173, 178, 178, 185, 185, 196, 208, 208, 220, 220, 220, 228, 228, 234, 268, 268, 273, 273, 273, 273, 279, 280, 280, 286, 287, 287, 406, 411, 411, 411, 519, 519, 525, 538, 538, 538, 539, 539, 554, 558, 561, 561]}, "dispersion_cm-1": {"(ζ, 0, 0)": {"ζ = 0": [0, 0, 0, 30, 44, 45, 48, 49, 50, 50, 57, 59, 67, 69, 69, 69, 75, 83, 88, 89, 90, 91, 95, 97, 103, 104, 104, 109, 112, 116, 123, 123, 124, 127, 128, 131, 139, 139, 139, 150, 154, 160, 160, 166, 166, 169, 177, 180, 181, 188, 190, 209, 210, 211, 224, 224, 231, 231, 236, 270, 270, 272, 273, 276, 276, 277, 281, 282, 284, 287, 292, 407, 411, 411, 412, 522, 524, 525, 528, 535, 537, 538, 541, 541, 551, 558, 568], "ζ = 3/4*": [25, 28, 29, 37, 39, 40, 42, 44, 46, 52, 56, 61, 64, 67, 71, 72, 78, 78, 90, 91, 91, 95, 99, 100, 102, 104, 105, 108, 112, 114, 114, 121, 123, 127, 129, 133, 138, 140, 141, 150, 153, 156, 158, 164, 164, 171, 173, 175, 188, 189, 191, 209, 210, 214, 220, 222, 229, 233, 235, 270, 270, 271, 275, 275, 276, 279, 282, 283, 286, 286, 290, 407, 411, 412, 412, 524, 524, 526, 532, 533, 535, 535, 536, 540, 556, 559, 568], "ζ = 3/2": [26, 28, 31, 33, 38, 40, 44, 46, 48, 50, 55, 60, 65, 68, 69, 74, 75, 79, 89, 91, 92, 94, 99, 100, 102, 105, 105, 110, 112, 113, 115, 119, 122, 129, 130, 132, 138, 139, 143, 149, 154, 155, 160, 164, 164, 171, 172, 178, 186, 190, 191, 209, 210, 215, 218, 223, 230, 233, 235, 270, 270, 272, 274, 276, 277, 279, 281, 284, 286, 286, 289, 407, 412, 412, 412, 523, 524, 527, 533, 533, 534, 535, 537, 540, 555, 560, 568]}, "(ζ, ζ, 0)": {"ζ = 0": [0, 0, 0, 30, 44, 45, 48, 49, 50, 50, 57, 59, 67, 69, 69, 69, 75, 83, 88, 89, 90, 91, 95, 97, 103, 104, 104, 109, 112, 116, 123, 123, 124, 127, 128, 131, 139, 139, 139, 150, 154, 160, 160, 166, 166, 169, 177, 180, 181, 188, 190, 209, 210, 211, 224, 224, 231, 231, 236, 270, 270, 272, 273, 276, 276, 277, 281, 282, 284, 287, 292, 407, 411, 411, 412, 522, 524, 525, 528, 535, 537, 538, 541, 541, 551, 558, 568], "ζ = 1/3*": [20, 24, 29, 36, 39, 42, 44, 45, 48, 49, 56, 59, 66, 67, 70, 72, 76, 79, 89, 90, 91, 96, 98, 99, 102, 103, 106, 109, 111, 114, 118, 120, 123, 128, 130, 131, 138, 139, 142, 149, 153, 157, 160, 164, 165, 170, 173, 178, 185, 190, 190, 209, 210, 214, 220, 223, 230, 232, 235, 270, 270, 272, 274, 275, 277, 279, 281, 283, 285, 286, 290, 407, 411, 412, 412, 523, 525, 526, 531, 534, 535, 537, 538, 540, 554, 559, 568], "ζ = 1/2": [26, 28, 31, 33, 38, 40, 44, 46, 48, 50, 55, 60, 65, 68, 69, 74, 75, 79, 89, 91, 92, 94, 99, 100, 102, 105, 105, 110, 112, 113, 115, 119, 122, 129, 130, 132, 138, 139, 143, 149, 154, 155, 160, 164, 164, 171, 172, 178, 186, 190, 191, 209, 210, 215, 218, 223, 230, 233, 235, 270, 270, 272, 274, 276, 277, 279, 281, 284, 286, 286, 289, 407, 412, 412, 412, 523, 524, 527, 533, 533, 534, 535, 537, 540, 555, 560, 568]}, "(0, 0, ζ)": {"ζ = 0": [0, 0, 0, 30, 44, 44, 48, 48, 50, 50, 57, 59, 68, 69, 69, 69, 69, 83, 89, 89, 91, 93, 95, 95, 103, 104, 104, 109, 116, 116, 116, 123, 127, 127, 130, 133, 139, 139, 139, 139, 154, 160, 160, 166, 166, 169, 177, 177, 181, 181, 202, 209, 209, 212, 224, 224, 231, 231, 236, 270, 270, 272, 272, 273, 277, 277, 277, 284, 287, 287, 289, 407, 411, 411, 412, 522, 522, 525, 525, 532, 538, 538, 541, 544, 558, 558, 568], "ζ = 3/4*": [29, 33, 33, 37, 39, 39, 39, 47, 47, 55, 55, 65, 66, 73, 73, 79, 79, 81, 86, 86, 87, 95, 98, 98, 104, 104, 108, 113, 113, 114, 117, 121, 121, 126, 126, 131, 137, 138, 138, 154, 154, 158, 158, 167, 167, 171, 171, 178, 188, 191, 191, 208, 208, 217, 221, 221, 224, 235, 235, 270, 270, 271, 273, 274, 274, 280, 283, 283, 284, 284, 286, 406, 411, 412, 412, 524, 524, 531, 531, 531, 535, 541, 546, 546, 555, 555, 567], "ζ = 3/2": [31, 37, 38, 38, 42, 44, 44, 46, 46, 51, 51, 66, 68, 73, 73, 77, 77, 81, 87, 88, 90, 90, 100, 100, 104, 106, 110, 110, 114, 114, 119, 123, 123, 124, 132, 132, 132, 138, 145, 145, 158, 160, 160, 169, 173, 173, 178, 178, 185, 185, 196, 208, 208, 220, 220, 220, 228, 228, 234, 268, 268, 273, 273, 273, 273, 279, 280, 280, 286, 287, 287, 406, 411, 411, 411, 519, 519, 525, 538, 538, 538, 539, 539, 554, 558, 561, 561]}}, "density_of_states": {"bin_width_cm-1": 40, "percent_of_modes": [5, 15, 15, 13, 10, 9, 8, 5, 0, 0, 5, 0, 1, 12, 1]}, "mean_frequency_cm-1": 214, "mean_frequency_by_element_cm-1": {"Na": 125, "Pb": 59, "P": 403, "S": 229}, "debye_temperature_of_the_mean_frequency_K": 410, "widest_gap_cm-1": 114, "branch_groups": [{"branches": 59, "range_cm-1": [0, 236], "kinetic_energy_percent": {"S": 49, "Na": 30, "Pb": 15}}, {"branches": 12, "range_cm-1": [268, 292], "kinetic_energy_percent": {"S": 88, "P": 11}}, {"branches": 4, "range_cm-1": [406, 412], "kinetic_energy_percent": {"S": 100}}, {"branches": 12, "range_cm-1": [519, 569], "kinetic_energy_percent": {"P": 64, "S": 36}}], "zero_point_energy_meV_per_atom": 39.8, "vibrational_free_energy_meV_per_atom": {"50 K": 39, "100 K": 34, "200 K": 15, "298 K": -15, "600 K": -146, "1000 K": -379}, "vibrational_entropy_J_per_K_mol_atoms": {"50 K": 5.1, "100 K": 12.7, "200 K": 24.6, "298 K": 33.0, "600 K": 49.3, "1000 K": 61.8}, "isochoric_heat_capacity_J_per_K_mol_atoms": {"50 K": 7.8, "100 K": 14.2, "200 K": 19.9, "298 K": 22.2, "600 K": 24.1, "1000 K": 24.6}, "isochoric_specific_heat_at_298_K_J_per_g_K": 0.46, "mean_on_site_force_constant_N_per_m": {"Na": 25, "Pb": 64, "P": 362, "S": 135}, "rms_displacement_along_one_axis_at_298_K_Å": {"Na": 0.203, "Pb": 0.144, "P": 0.114, "S": 0.135}, "rms_displacement_along_one_axis_at_0_K_Å": {"Na": 0.085, "Pb": 0.043, "P": 0.05, "S": 0.06}, "rms_displacement_by_axis_at_298_K_Å": {"Na": {"c": 0.175, "perpendicular to c": 0.215}, "Pb": {"c": 0.133, "perpendicular to c": 0.149}, "P": {"c": 0.114, "perpendicular to c": 0.113}, "S": {"c": 0.137, "perpendicular to c": 0.135}}}, "ground_state": {"method": "r²SCAN", "program": "dft", "energy_above_hull_meV_per_atom": 0, "magnetic_order": "none"}, "notes_on_the_results": {"notes": ["The zone's boundary is listed only where a wave doubles the cell. The softest mode there has 74% of its kinetic energy on Pb and 19% on S, and moves the atoms mostly perpendicular to c. Pb moves furthest."]}, "run_times": {"this_property": ["r²SCAN single point (29 atoms, 32 k-points): 33 s on 4 vCPUs (AMD EPYC).", "r²SCAN single point, 148 runs: from 14 s (29 atoms, 32 k-points) to 52 s (58 atoms, 16 k-points) on 16 vCPUs (AMD EPYC), summing to 70 min.", "r²SCAN DFPT permittivity and Born charges with their ground state (29 atoms, 28 k-points, further k-points of its own for the field's response): 37 s on 16 vCPUs (AMD EPYC).", "phonopy, phonon spectrum and thermal properties from given force constants (29 atoms): 8 s on 4 vCPUs (Intel Xeon).", "phonopy, phonon density of states from given force constants (29 atoms): 4 s on 4 vCPUs (Intel Xeon).", "phonopy, phonon dispersion from given force constants (29 atoms): 3 s on 4 vCPUs (Intel Xeon).", "Together these used 19 vCPU-hours."]}}